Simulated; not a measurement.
{"formula": "SnSe2", "space_group": "P-3m1", "property": "point defect", "of": {"defect": "Sb on Sn's site"}, "method": {"name": "r²SCAN+rVV10 supercell at one k-point, searched from several starting structures in PBEsol, corrected for its size, and set against HSE06's band edges", "program": "VASP 6.6.1, with our DFT code for the band edges and the permittivity, and pydefect 0.10.1 for the correction", "known_error": "Twenty donors' levels were 0.15 eV from measured ones on average, but the seven deeper than 0.1 eV were 0.4 off and the worst 1.4; formation energies were 0.5 eV off for Schottky and Frenkel pairs, nearly all in halides, and a like calculation of neutral oxygen vacancies was 0.8 eV off."}, "notes": ["Charges from +1 to −1 were calculated, in a supercell of 54 atoms whose images lie 11.5 Å apart. There, at one mean-value k-point, away from Γ, VASP relaxed eight defect structures with PBEsol, and then, with r²SCAN+rVV10, the best at each charge that the defect held. A relaxation stops, often at its first step in the second functional, once it is predicted to gain under 4 meV more in the first or 8 meV in the second, and that gain is counted. One that runs out of steps may have up to 50 meV left. The size correction (after Kumagai and Oba) uses a static permittivity of 8 to 21 by axis.", "Only the nearest neighbours are listed, so longer bonds may be left out."], "caution": "Some of these results are doubtful; see the notes after them.", "structure": {"cell": {"a": 3.825, "c": 6.232}, "sites": [["Sn", "1a", 0, 0, 0], ["Se", "2d", "1/3", "2/3", 0.2529]], "relaxed_in": "r²SCAN+rVV10", "starting_structure": "a measured one from the Crystallography Open Database"}, "values": {"host_band_gap_eV": 1.3, "stable_charges": [1, 0, -1], "transition_levels": [{"charges": "+1/0", "above_valence_band_eV": 0.76, "below_conduction_band_eV": 0.54}, {"charges": "0/-1", "above_valence_band_eV": 1.04, "below_conduction_band_eV": 0.26}], "formation_energy_with_fermi_level_at_valence_band_top_eV": {"+1": -0.47, "0": 0.29, "-1": 1.33}, "formation_energy_with_fermi_level_in_mid_gap_eV": 0.18, "growth_for_these_energies": {"favours_the_defect": "most", "chemical_potentials_from_elements_at_0_K_eV": {"Sb": -0.71, "Sn": -1.31}, "in_equilibrium_with": ["solid SbSe₂ (structure by analogy)"]}, "unpaired_electrons": {"+1": 0, "0": 1, "-1": 0}, "capture_of_a_carrier": {"charge_before": 0, "captures": "hole", "zero_phonon_line_eV": 0.76, "relaxation_energy_eV": 0.21, "mean_phonon_energy_meV": 19, "huang_rhys_factor": 11.0, "classical_barrier_to_nonradiative_capture_eV": 0.36, "emission_peak_if_radiative_eV": 0.55, "emission_width_at_300_K_eV": 0.25}}, "ground_state": {"method": "r²SCAN+rVV10", "program": "our DFT code", "energy_above_hull_meV_per_atom": 0, "magnetic_order": "none"}, "notes_on_the_results": {"notes": ["Aligned by the mean electrostatic potential, HSE06's valence-band top lies 0.24 eV below r²SCAN+rVV10's, and its conduction-band bottom 0.16 eV above r²SCAN+rVV10's, whose gap is 0.90 eV with the supercell's settings. These values leave out spin–orbit coupling, which narrows the ground state's gap by 0.03 eV. Unless it is said below, a deep level stays put while those edges move, so its depth changes by that edge's shift.", "At a charge of +1, it has 6 Se at 2.70 Å, where Sn had 6 Se at 2.71 Å. At a charge of 0, with one unpaired electron and 81% of the atoms' spin on one Sb and six Se, it has 6 Se at 2.76 Å, where Sn had 6 Se at 2.71 Å. At a charge of −1, it has 6 Se at 2.83 Å, where Sn had 6 Se at 2.71 Å.", "At a charge of 0 the defect can capture a hole from the valence-band top, which frees 0.76 eV. The atoms then move, by 1.7 amu^½ Å in mass-weighted distance, and give 0.21 eV to phonons, so the emission peaks at 0.55 eV. Of that relaxation, 0.08 eV is the correction for the cell's size, mostly for the ions' polarisation beyond it. The motion and its forces are only those within the cell. By the forces that set off that motion, the phonons' mean energy is 19 meV, and so the Huang–Rhys factor is 11. That makes the band 0.15 eV wide at half its height in the cold, and 0.25 eV at 300 K. The two states' parabolas cross 0.36 eV up, which is the classical barrier to capture without light. Any error in HSE06's gap passes into these energies. Stiff modes rule the phonons' mean energy, so the Huang–Rhys factor is a lower bound. In our tests in GaN, this method's emission peaks were 0.15 to 0.9 eV too low.", "Not every starting structure settled in the search for a distortion that traps an electron at a charge of +1, so a lower state at a charge of 0 may have been missed.", "With the Fermi level less than 0.47 eV above the valence-band top its energy is below zero, so it would form until it had pushed the Fermi level back.", "The remaining notes are on the crystal's structure and ground state.", "At its size, the gap in r²SCAN+rVV10 is typically 20 to 40% too narrow, by our tests, and can be under half the real one."]}, "run_times": {"this_property": ["Our DFT code, r²SCAN single point, 2 runs (3 atoms): 4 s (144 k-points) and 5 s (576 k-points) on 4 vCPUs (AMD EPYC).", "Our DFT code, r²SCAN single point with band energies, 4 runs (3 atoms): from 4 s (320 k-points, bands at 36 k-points) to 6 s (320 k-points, bands at 192 k-points) on 4 vCPUs (AMD EPYC), summing to 19 s.", "Our DFT code, HSE06 single point with band energies (3 atoms, 240 k-points, bands at 5 k-points): 42 s on 16 vCPUs (AMD EPYC).", "Our DFT code, r²SCAN DFPT Γ-point phonons, permittivity and Born charges with their ground state (3 atoms, 320 k-points, 320-point k-mesh for the density and further k-points of its own for the field's response): 48 s on 4 vCPUs (AMD EPYC).", "pydefect, finite-size charge corrections, 10 runs: 2 to 3 s each on 4 vCPUs (AMD EPYC), summing to 24 s.", "Its runs, timed or not, include those on the perfect crystal, and any on an element, but not those behind its hull of competing phases."]}}